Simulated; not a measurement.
{"about": "The threshold displacement energy is the least kinetic energy that one atom of a crystal has to be given for a defect to be left behind. It decides which ions and electrons damage the crystal in plasma etching, ion implantation and electron microscopy, and it depends strongly on the direction of the kick.", "case": "Ge, bonded to 4 Ge, in Ge (diamond structure), kicked in one direction (random direction 3, along [−1 −0.48 0.9], 16° from pointing at a bonded neighbour)", "series": ["Displacing Ge, bonded to 4 Ge, in Ge (diamond structure), as the kick's direction (indexed in cubic axes) changes", "Displacing an atom A, bonded to 4 A, in crystals A of the diamond structure, with the kick's direction fixed (random direction 3, along [−1 −0.48 0.9], 16° from pointing at a bonded neighbour), as the crystal changes"], "method": "Born–Oppenheimer molecular dynamics in r²SCAN, in VASP (plane waves to 300 eV, the PAW files Ge, one mean-value k-point, no spin, and Gaussian smearing of 0.1 eV), in a cell of 144 atoms at the lattice constants of r²SCAN. One atom of the relaxed crystal is given the kick, and our own velocity Verlet integrator moves the atoms on VASP's forces. Friction on the half of the atoms that lie farthest from the kick stands in for the rest of the crystal. A trajectory ends once every atom is back on a site of its own element, though not necessarily its first one, or once the damage has stopped changing. What is left is then relaxed, and counts as damage if an atom is still out of place and the cell lies over 0.5 eV above the perfect one. The kick is raised in strides of 20%, or more while no atom gets far, and the first stride that leaves damage is halved. Where an atom first went over 1.8 bonds and came back, at under two thirds of the threshold, the kicks 9.5% on either side are tried too.", "limits": "The nuclei are classical and start at rest, with no thermal or zero-point motion, which would blur the threshold. The electrons stay in their lowest state without spin, so excited states and doping play no part. The cell as a whole is neutral, though a vacancy and an interstitial in it can take opposite charges. Damage counts as lasting if it's still there at the end, however small the barrier to its healing, so much of it may not survive at room temperature. A stronger kick doesn't always leave more damage, and a narrow window of damage can be missed between the kicks that were tried, or below them.", "tests_of_the_method": "The cell's size, the friction and the rules for ending a trajectory were tested without DFT, on 180 thresholds in eight classical models of Si, diamond, SiC, GaN, CdTe, quartz and MgO, against longer runs in cells of about 4,000 atoms with no friction, and with the damage relaxed in both. Of the thresholds for any damage, 60% were the same and 86% within 20%, but 8% differed by over a factor of 1.5, and those for a vacancy and an interstitial did about as well. In the same models a search in steps of 9.5% found a lower window of damage in a tenth of the cases, a median 30% lower. The PAW files' errors at short range are from two free atoms' energy in r²SCAN, in VASP at 400 eV, less that with all electrons, in PySCF. Of 24 relaxed vacancy–interstitial pairs that were drawn at random (in Al2O3, AlN, GaAs, Ge, MgO, Si3N4, SiC, SiGe, SiO2), and run for 0.5 ps at about 250 K, 24 lasted. ", "lab_check": "In tetrahedral semiconductors this method passed its check against measurements. It sets r²SCAN's least threshold for a vacancy and an interstitial, over 10 to 16 directions, against one study's least threshold for each atom, as measured by irradiation with electrons: Si in Si, 10.4 against 12.9 eV (−19%, Loferski and Rappaport, Phys. Rev. 111, 432 (1958)); Ge in Ge, 9.52 against 14.5 eV (−34%, Loferski and Rappaport, Phys. Rev. 111, 432 (1958)); C in diamond, 31.1 against 35 eV (−11%, Phys. Rev. B 14, 3690 (1976)); C in SiC (3C), 18 against 21 eV (−14%, Limoge, C. R. Physique 9, 370 (2008)); As in GaAs, 10.4 against 10 eV (+4%, Barry et al., IEEE Trans. Nucl. Sci. 37, 1726 (1990)); P in InP, 10.4 against 8 eV (+30%, Massarani and Bourgoin, Phys. Rev. B 34, 2470 (1986)); Ga in GaN, 23.7 against 19 eV (+25%, IEEE Trans. Nucl. Sci. (2002)). The median error is 19%, against a pass mark of 25%. Of the 13 pairs whose measured values differ by a factor of 1.5 or more, 11 are in the right order, against a mark of 80%, and the error in their log ratios is 32% of those ratios' size, against a mark of 50%. Our rule for an empty site was changed after InP's first results had been seen. That is 7 of the 14 atoms that were planned, and the rest were left out for their cost and their little use in chips. Indium in InP wasn't among them, as its two measurements disagree (3 to 4 eV, and 6.7), but our 10.4 eV is at least 55% over both, and with 6.7 the pairs' order would just miss its mark. Our damage may be among any element and has to last only a picosecond or less, whereas a measurement is put down to one element, and sees only defects that last far longer.", "crystal_in_r²SCAN": {"name": "Ge (diamond structure)", "axes_in_which_directions_are_indexed_Å": {"a": [5.679, 0.0, 0.0], "b": [0.0, 5.679, 0.0], "c": [0.0, 0.0, 5.679]}, "volume_per_atom_Å³": 22.89, "masses_Da": {"Ge": 72.63}, "shortest_distance_between_the_supercell's_images_Å": 16.6, "the_struck_atom's_bonds_Å": {"Ge": [2.46, 2.46, 2.46, 2.46]}, "the_struck_atom's_Bader_charge": 0.0, "mean_Bader_charges": {"Ge": 0.0}}, "direction": {"name": "random direction 3, along [−1 −0.48 0.9], 16° from pointing at a bonded neighbour", "unit_vector": [-0.701, -0.335, 0.629], "atoms_near_its_line": [{"element": "Ge", "ahead_Å": 2.36, "aside_Å": 0.67}, {"element": "Ge", "ahead_Å": 3.78, "aside_Å": 1.36}]}, "threshold_displacement_energy_in_r²SCAN": {"for_any_lasting_damage": {"eV": 12.5, "between_eV": [11.9, 13.1]}, "for_a_vacancy_and_an_interstitial": {"eV": 12.5, "between_eV": [11.9, 13.1]}, "about": "Each is the middle of the two kicks that it lies between. The second needs an empty site: one that is left over when as many sites as possible are each given an atom of their own, within 0.8 of their shortest bond, or 0.65 for an atom of another element that has a nearer site. The second is usually sought up to three times the first, or 153 eV. The first also counts switched bonds and swapped atoms, if they cost over 0.5 eV. Either counts damage among any of the crystal's elements, and not only the struck one."}, "kicks_tried_in_r²SCAN": [{"kick_eV": 6.91, "outcome": "no damage: the crystal healed", "farthest_move_of_the_struck_atom_Å": 0.88, "most_kinetic_energy_of_another_atom_eV": 3.8, "fs": 287, "steps": 56, "drift_in_energy_as_percent_of_the_kick": -0.4}, {"kick_eV": 8.29, "outcome": "no damage: the crystal healed", "farthest_move_of_the_struck_atom_Å": 0.96, "most_kinetic_energy_of_another_atom_eV": 4.6, "fs": 335, "steps": 63, "drift_in_energy_as_percent_of_the_kick": -0.7}, {"kick_eV": 9.95, "outcome": "no damage: the crystal healed", "farthest_move_of_the_struck_atom_Å": 1.16, "most_kinetic_energy_of_another_atom_eV": 5.7, "fs": 542, "steps": 97, "drift_in_energy_as_percent_of_the_kick": -0.5}, {"kick_eV": 11.9, "outcome": "no damage: the crystal healed", "farthest_move_of_the_struck_atom_Å": 1.53, "most_kinetic_energy_of_another_atom_eV": 6.9, "fs": 660, "steps": 122, "drift_in_energy_as_percent_of_the_kick": -0.6}, {"kick_eV": 13.1, "outcome": "damage (empty sites: 1 Ge; atoms between sites or sharing one: 1 Ge)", "farthest_move_of_the_struck_atom_Å": 2.19, "most_kinetic_energy_of_another_atom_eV": 7.7, "stored_energy_eV": 6.19, "fs": 893, "steps": 143, "drift_in_energy_as_percent_of_the_kick": -0.4}, {"kick_eV": 14.3, "outcome": "damage (empty sites: 1 Ge; atoms between sites or sharing one: 1 Ge)", "farthest_move_of_the_struck_atom_Å": 2.07, "most_kinetic_energy_of_another_atom_eV": 8.5, "stored_energy_eV": 6.0, "fs": 885, "steps": 145, "drift_in_energy_as_percent_of_the_kick": -0.4}], "course_of_the_weakest_damaging_kick_in_r²SCAN": {"kick_eV": 13.1, "columns": ["fs", "the struck atom's distance from its site, Å", "its kinetic energy, eV", "the cell's potential energy, eV"], "rows": [[6.87, 0.4, 11.82, 1.25], [8.87, 0.51, 10.81, 2.21], [13.22, 0.73, 7.61, 4.99], [18.67, 0.93, 3.39, 7.06], [28.16, 1.09, 1.64, 3.87], [40.74, 1.19, 1.6, 3.74], [59.84, 1.33, 1.06, 5.9], [91.49, 1.56, 0.32, 9.26], [134.33, 1.81, 0.05, 10.59], [201.83, 1.63, 0.27, 11.19], [301.31, 0.17, 0.57, 8.21], [443.45, 0.73, 0.03, 8.92], [668.45, 1.54, 0.16, 8.45]], "highest_potential_energy": {"eV": 11.43, "as_percent_of_the_kick": 87, "fs": 179.3, "the_struck_atom's_distance_from_its_site_Å": 1.78}, "most_kinetic_energy_of_another_atom": {"element": "Ge", "eV": 7.7, "fs": 33.2}, "closest_approaches_Å": {"Ge–Ge": 1.75}, "error_of_the_PAW_files_for_two_free_atoms_that_close_as_percent_of_the_kick": {"Ge–Ge": 0.5}}, "what_it_leaves_in_r²SCAN": {"kick_eV": 13.1, "the_struck_atom_ends": "on another site of its own element, 2.0 Å from its start", "empty_sites": [{"element": "Ge", "from_the_struck_atom's_site_Å": 0.0}], "atoms_out_of_place": 1, "those_atoms": [{"atom": "another Ge (number 57)", "moved_Å": 4.95, "nearest_site": "Ge", "from_that_site_Å": 2.43, "from_the_nearest_empty_site_or_its_periodic_image_Å": 7.41, "neighbours_Å": [["Ge", 2.61], ["Ge", 2.61], ["Ge", 2.62], ["Ge", 2.62], ["Ge", 2.89], ["Ge", 2.9], ["Ge", 2.91], ["Ge", 2.94]]}], "atoms_that_took_a_like_atom's_site": 1, "stored_energy_eV": 6.19, "stored_as_percent_of_the_kick": 47}, "energies_by_method": {"about": "Single points in VASP, without spin, on the r²SCAN structures from the kick of 13.1 eV, each less the perfect cell's energy in the same method. They show how far the methods agree on the energies behind the threshold, and aren't thresholds themselves.", "potential_energy_of_its_highest_frame": {"r²SCAN": {"eV": 11.43}, "PBEsol": {"eV": 9.43, "percent_over_r²SCAN": -17.5}, "RPBE": {"eV": 9.77, "percent_over_r²SCAN": -14.5}, "HSE06": {"eV": 11.74, "percent_over_r²SCAN": 2.8}, "with_other_settings": {"r²SCAN on four k-points": {"eV": 11.34, "percent_over_r²SCAN": -0.8}, "r²SCAN at 500 eV, with the PAW files Ge_d_GW": {"eV": 11.43, "percent_over_r²SCAN": 0.0}}, "the_methods_agree_on_its_sign": true}, "energy_stored_in_the_relaxed_damage": {"r²SCAN": {"eV": 6.19}, "PBEsol": {"eV": 4.63, "percent_over_r²SCAN": -25.2}, "RPBE": {"eV": 4.64, "percent_over_r²SCAN": -25.1}, "HSE06": {"eV": 6.38, "percent_over_r²SCAN": 3.2}, "with_other_settings": {"r²SCAN on four k-points": {"eV": 6.24, "percent_over_r²SCAN": 0.9}, "r²SCAN at 500 eV, with the PAW files Ge_d_GW": {"eV": 6.18, "percent_over_r²SCAN": -0.1}}, "the_methods_agree_on_its_sign": true}, "spin": "In r²SCAN, a start from parallel moments on the atoms around the damage finds no lower state with spin."}, "projectiles_from_r²SCAN's_threshold_for_any_damage": {"about": "The least energy with which each could hand a free atom of this element 12.5 eV, in one head-on collision. These aren't a real ion's thresholds: it loses energy on its way in and pushes on several atoms at once, but in a compound can hand on more by way of another element's atom.", "ions_eV": {"H": 231.0, "He": 63.1, "B": 27.7, "F": 19.0, "Ar": 13.7, "As": 12.5, "Xe": 13.6}, "electron_keV": 316.0}, "structures": {"about": "Lengths are in Å, positions are Cartesian, and atoms are counted from 0.", "primitive_cell": {"symbols": ["Ge", "Ge"], "cell": [[0.0, 2.8393, 2.8393], [2.8393, 0.0, 2.8393], [2.8393, 2.8393, 0.0]], "positions": [[4.259, 4.259, 4.259], [5.6786, 5.6786, 5.6786]]}, "struck_atom_of_the_primitive_cell": 0, "supercell_in_primitive_vectors": [[-5, 2, 2], [-2, 5, -1], [-1, -2, -2]], "struck_atom_of_the_supercell": {"number": 0, "starts_at": [12.777, -18.455, -4.259]}, "supercell_after_the_kick_of_13.1_eV": {"symbols": ["Ge", "Ge", "Ge", "Ge", "Ge", "Ge", "Ge", "Ge", "Ge", "Ge", "Ge", "Ge", "Ge", "Ge", "Ge", "Ge", "Ge", "Ge", "Ge", "Ge", "Ge", "Ge", "Ge", "Ge", "Ge", "Ge", "Ge", "Ge", "Ge", "Ge", "Ge", "Ge", "Ge", "Ge", "Ge", "Ge", "Ge", "Ge", "Ge", "Ge", "Ge", "Ge", "Ge", "Ge", "Ge", "Ge", "Ge", "Ge", "Ge", "Ge", "Ge", "Ge", "Ge", "Ge", "Ge", "Ge", "Ge", "Ge", "Ge", "Ge", "Ge", "Ge", "Ge", "Ge", "Ge", "Ge", "Ge", "Ge", "Ge", "Ge", "Ge", "Ge", "Ge", "Ge", "Ge", "Ge", "Ge", "Ge", "Ge", "Ge", "Ge", "Ge", "Ge", "Ge", "Ge", "Ge", "Ge", "Ge", "Ge", "Ge", "Ge", "Ge", "Ge", "Ge", "Ge", "Ge", "Ge", "Ge", "Ge", "Ge", "Ge", "Ge", "Ge", "Ge", "Ge", "Ge", "Ge", "Ge", "Ge", "Ge", "Ge", "Ge", "Ge", "Ge", "Ge", "Ge", "Ge", "Ge", "Ge", "Ge", "Ge", "Ge", "Ge", "Ge", "Ge", "Ge", "Ge", "Ge", "Ge", "Ge", "Ge", "Ge", "Ge", "Ge", "Ge", "Ge", "Ge", "Ge", "Ge", "Ge", "Ge", "Ge", "Ge", "Ge"], "cell": [[11.3572, -8.5179, -8.5179], [11.3572, -8.5179, 8.5179], [-11.3572, -8.5179, -8.5179]], "positions": [[11.76, -19.64, -3.06], [13.82, -17.22, -3.01], [18.43, -15.63, -1.42], [19.87, -14.2, -0.01], [7.07, -12.76, -9.95], [8.5, -11.36, -8.52], [9.94, -12.78, -7.11], [11.36, -11.37, -5.69], [10.08, -15.7, -4.3], [11.36, -14.2, -2.81], [12.77, -12.79, -4.25], [14.22, -11.38, -2.85], [12.8, -15.62, -1.42], [14.2, -14.19, 0.0], [15.63, -12.78, -1.41], [17.06, -11.36, 0.0], [18.49, -9.93, -1.39], [19.94, -8.52, 0.05], [18.5, -12.76, 1.43], [19.95, -11.34, 2.84], [21.43, -9.89, 1.51], [23.08, -8.69, 3.01], [4.13, -9.9, -10.03], [5.61, -8.53, -8.57], [7.06, -9.94, -7.13], [8.5, -8.52, -5.72], [9.93, -7.1, -7.11], [11.36, -5.67, -5.71], [7.13, -12.81, -4.27], [8.5, -11.36, -2.83], [9.91, -9.96, -4.29], [11.44, -8.59, -2.93], [12.81, -7.07, -4.29], [14.21, -5.66, -2.83], [9.93, -12.77, -1.42], [11.36, -11.37, -0.01], [12.81, -9.96, -1.42], [14.21, -8.52, -0.01], [15.63, -7.1, -1.42], [17.05, -5.68, 0.0], [12.78, -12.78, 1.42], [14.19, -11.35, 2.83], [15.63, -9.94, 1.42], [17.06, -8.51, 2.83], [18.49, -7.09, 1.42], [19.95, -5.72, 2.85], [18.52, -9.91, 4.23], [19.95, -8.51, 5.67], [1.45, -9.91, -7.13], [2.86, -8.51, -5.68], [4.27, -7.09, -7.11], [5.7, -5.66, -5.69], [4.27, -9.95, -4.27], [5.69, -8.51, -2.86], [7.11, -7.09, -4.28], [8.59, -5.63, -2.93], [10.1, -4.14, -4.24], [8.5, -5.7, 0.01], [7.04, -9.96, -1.42], [8.5, -8.6, 0.01], [10.03, -7.18, -1.5], [11.44, -5.68, 0.01], [12.76, -4.22, -1.46], [14.2, -2.86, -0.01], [7.08, -12.78, 1.43], [8.5, -11.36, 2.85], [9.96, -9.96, 1.45], [11.37, -8.53, 2.85], [12.81, -7.12, 1.45], [14.22, -5.67, 2.85], [15.63, -4.26, 1.42], [17.06, -2.86, 2.84], [12.79, -9.94, 4.27], [14.19, -8.5, 5.67], [15.63, -7.11, 4.26], [17.06, -5.68, 5.67], [18.49, -7.1, 7.08], [19.87, -5.67, 8.53], [-1.42, -7.09, -7.1], [0.0, -5.67, -5.68], [1.42, -7.1, -4.27], [2.84, -5.67, -2.85], [4.25, -4.26, -4.29], [5.62, -2.74, -2.93], [1.42, -9.94, -1.41], [2.84, -8.51, 0.01], [4.24, -7.12, -1.45], [5.61, -5.67, -0.01], [7.05, -4.16, -1.51], [8.59, -2.74, -0.05], [10.09, -1.44, -1.54], [11.35, 0.03, -0.01], [4.1, -10.01, 1.49], [5.52, -8.62, 2.93], [6.98, -7.2, 1.53], [8.51, -5.68, 2.92], [10.03, -4.18, 1.5], [11.44, -2.75, 2.92], [7.07, -9.96, 4.28], [8.5, -8.53, 5.69], [9.96, -7.12, 4.29], [11.36, -5.67, 5.69], [12.81, -4.26, 4.29], [14.22, -2.83, 5.7], [12.77, -7.09, 7.1], [14.2, -5.68, 8.51], [15.63, -4.27, 7.1], [16.98, -2.84, 8.57], [-1.42, -4.26, -4.25], [0.0, -2.84, -2.84], [-1.42, -7.08, -1.42], [0.0, -5.67, -0.01], [1.42, -4.26, -1.43], [2.83, -2.84, -0.01], [4.25, -1.39, -1.41], [5.7, 0.01, -0.01], [1.4, -7.11, 1.42], [2.83, -5.69, 2.83], [4.24, -4.23, 1.45], [5.7, -2.83, 2.83], [7.12, -1.39, 1.42], [8.51, 0.04, 2.85], [4.1, -7.18, 4.33], [5.61, -5.74, 5.67], [7.05, -4.26, 4.3], [8.51, -2.84, 5.69], [9.92, -1.39, 4.28], [11.36, 0.01, 5.69], [9.93, -4.25, 7.1], [11.36, -2.86, 8.53], [12.81, -4.25, 9.94], [13.81, -2.66, 11.53], [-1.42, -1.43, -1.42], [0.0, 0.0, 0.0], [1.42, -1.42, 1.42], [2.86, 0.0, 2.83], [4.27, 1.43, 1.41], [5.62, 2.89, 2.85], [4.28, -1.41, 4.27], [5.7, 0.0, 5.7], [7.06, 1.45, 4.26], [8.5, 2.85, 5.68], [4.13, 4.36, 4.21], [5.6, 5.68, 5.68]]}}, "run_times": ["r²SCAN relaxation of the crystal's own cell in VASP (2 atoms): 81 s on 16 vCPUs (AMD EPYC).", "r²SCAN relaxation in VASP (144 atoms): 297 s on 32 vCPUs (AMD EPYC).", "a leg of a r²SCAN trajectory in VASP, 10 runs (144 atoms): 707 to 3,698 s each on 32 vCPUs (AMD EPYC).", "r²SCAN relaxation after a trajectory, in VASP, 2 runs (144 atoms): 530 to 1,134 s each on 32 vCPUs (Intel Xeon).", "single points in VASP (r²SCAN, PBEsol, RPBE), 3 runs (144 atoms): 89 to 228 s each on 32 vCPUs (AMD EPYC, Intel Xeon).", "single point in VASP (r²SCAN), 7 runs (144 atoms): 193 to 2,065 s each on 32 vCPUs (AMD EPYC, Intel Xeon).", "single points in VASP (r²SCAN, HSE06), 3 runs (144 atoms): 1,159 to 1,678 s each on 32 vCPUs (AMD EPYC, Intel Xeon).", "r²SCAN single point in VASP, with Bader's charges by critic2 (144 atoms): 117 s on 32 vCPUs (AMD EPYC)."]}